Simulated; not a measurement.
{"formula": "Ca2BiTaO6", "space_group": "P2_1/m", "property": "band gap", "method": {"name": "HSE06, without phonons or spin–orbit coupling, but for the values that name the coupling", "program": "dft", "known_error": "In our tests on 25 oxides of early transition metals to which it gave 2 to 4 eV, HSE06 missed the measured gap, mostly an edge of absorption, by 0.4 eV on average, and was usually too wide."}, "notes": ["The change that spin–orbit coupling makes to the gap is from HSE06 made self-consistent with it.", "Coordinates of k are in the reciprocal axes of the conventional cell."], "structure": {"cell": {"a": 5.725, "b": 8.021, "c": 5.937, "beta": 90.98}, "sites": [["Ca", "2e", -0.0005, 0.25, 0.5546], ["Ca", "2e", 0.5105, 0.25, 0.0554], ["Bi", "2a", 0, 0, 0], ["Ta", "2d", 0.5, 0, 0.5], ["O", "2e", 0.1458, 0.25, 0.9225], ["O", "2e", 0.3986, 0.25, 0.4542], ["O", "4f", 0.211, 0.5579, 0.6606], ["O", "4f", 0.344, 0.5566, 0.2117]], "relaxed_in": "r²SCAN", "starting_structure": "a calculated one from the Alexandria database"}, "values": {"band_gap_eV": 2.72, "gap_type": "indirect, but nearly direct", "valence_top_at": "zone-boundary point k = (0, 0, 0.5)", "conduction_bottom_at": "zone-boundary point k = (0.5, 0, 0)", "least_direct_gap_eV": 2.74, "least_direct_gap_at": "zone-boundary point k = (0, 0, 0.5)", "band_gap_with_spin_orbit_eV": 2.2, "gap_type_with_spin_orbit": "indirect", "least_direct_gap_with_spin_orbit_eV": 2.34}, "ground_state": {"method": "r²SCAN", "program": "dft", "energy_above_hull_meV_per_atom": 108, "band_gap_eV": 2.03, "band_gap_with_spin_orbit_eV": 1.6, "magnetic_order": "none"}, "run_times": {"this_property": ["HSE06 single point with band energies, 2 runs (20 atoms): 18 s (16 k-points, bands at 2 k-points) and 26 s (32 k-points, bands at 1 k-point) on 16 vCPUs (Intel Xeon).", "HSE06+SOC single point with band energies (20 atoms, 16 k-points, bands at 2 k-points): 70 s on 32 vCPUs (Intel Xeon).", "Together these used 49 vCPU-minutes."]}}